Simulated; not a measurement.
{"formula": "Ag2Fe(BO3)2", "space_group": "P-1", "property": "orbital make-up of the electronic states", "method": {"name": "r²SCAN+U (U = 2.5 eV on Fe), with Löwdin's projections of the states", "program": "our DFT code", "known_error": "In our tests on eleven compounds of Cr to Ni, VASP's U, which acts on other orbitals than our DFT code's, gave the d states 1 to 9 points more of the valence edge, in one made the lowest empty state another band's, and moved the d states' centre up by up to 0.4 eV and the anion's p down by up to 0.6 in the five where those were compared, while another choice of orbitals often changes a share by 10 to 60% of itself."}, "notes": ["Our DFT code projects the states on free atoms' orbitals, made orthogonal by Löwdin's method, and our own script averages over energy, so counts and shares are approximate.", "A shell's centre is the mean energy of the middle 80% of its filled states, over all its element's atoms, and its marks are the means around their 10% and 90% points. Its count includes its share of the bonds, so a formally empty shell has one too.", "What a shell has below the lowest energy that is counted, as in the 2s bands of N, O and F, is left out, so its count can be short.", "Energies are from the Fermi level, and states are counted down to −12 eV. A shell may have gaps between its marks, so its centre is a mean and needn't be a level. Weight in a distant band can pull a mark far out, and the centre too.", "The U lowers the filled states of the shell that it acts on and raises the empty ones, so these figures depend on its size.", "Densities of states are of both spins, and are converged to about 5%, except beside narrow peaks and in dips. Those at the Fermi level are averaged over about 0.1 eV, so beside a steep edge they take in its tail.", "The rest of the states lies in shells that aren't named, such as most elements' outer s, or in no orbital, as between the atoms. Most metals' empty p shells aren't projected on, so their neighbours' counts and shares take in part of that weight.", "The remaining notes are on the crystal's structure and ground state.", "r²SCAN+U can choose the wrong magnetic order, or give one to a crystal that really has none."], "caution": "The crystal's structure or ground state is in some doubt; see the notes after the results.", "structure": {"cell": {"a": 4.932, "b": 4.993, "c": 5.993, "alpha": 87.17, "beta": 68.37, "gamma": 60.77}, "sites": [["Ag", "2i", 0.4159, 0.7672, 0.4117], ["Fe", "1a", 0, 0, 0], ["B", "2i", 0.223, 0.3821, 0.211], ["O", "2i", 0.0028, 0.6888, 0.8046], ["O", "2i", 0.1675, 0.6805, 0.2107], ["O", "2i", 0.4918, 0.8471, 0.7545]], "relaxed_in": "r²SCAN+U (U = 2.5 eV on Fe)", "starting_structure": "a calculated one from the Open Quantum Materials Database"}, "values": {"filled_shells": {"Ag 4d": {"electrons_per_atom": 9.7, "centre_eV": -2.54, "lower_mark_eV": -4.5, "upper_mark_eV": -0.9}, "Fe 3d": {"electrons_per_atom": 5.6, "centre_eV": -6.36, "lower_mark_eV": -8.1, "upper_mark_eV": -2.5}, "B 2p": {"electrons_per_atom": 1.0, "centre_eV": -5.22, "lower_mark_eV": -6.9, "upper_mark_eV": -2.3}, "O 2p": {"electrons_per_atom": 5.0, "centre_eV": -3.75, "lower_mark_eV": -7.0, "upper_mark_eV": -0.9}}, "states_at_the_fermi_level_per_eV_per_atom": 0.13, "mean_states_per_eV_per_atom_in_ranges_from_the_fermi_level": {"−1.5 to 0 eV": 0.62, "−0.3 to 0 eV": 0.37, "0 to 0.3 eV": 0.22, "0 to 1.5 eV": 0.061}, "shares_at_the_fermi_level_percent": {"O 2p": 49, "Ag 4d": 44, "Fe 3d": 2, "B 2p": 1, "the rest": 4}, "states_at_the_fermi_level_per_eV_per_atom_of_its_element": {"Ag 4d": 0.32, "Fe 3d": 0.033, "B 2p": 0.005, "O 2p": 0.12}}, "ground_state": {"method": "r²SCAN+U", "program": "our DFT code", "energy_above_hull_meV_per_atom": 69, "magnetic_order": "antiferromagnetic"}, "notes_on_the_results": {"notes": ["Within 1.5 eV of the Fermi level the density of states, per eV and atom and averaged over about 0.1 eV, is highest (0.84) at the lower end of that range. Within 1.5 eV of the Fermi level it is lowest (0.000) at +1.25 eV.", "The remaining notes are on the crystal's structure and ground state.", "The crystal's relaxation began in space group C2/m with 11 atoms in the primitive cell, and didn't keep that symmetry.", "Against the structure on which the magnetic orders were first compared, the lowest one's relaxation strains the crystal by up to 5.9% and shifts atoms by up to 0.54 Å.", "The electrons with a U may settle in several states, and this is the lowest that a search found in this cell.", "The crystal comes out as a metal with its U, which suits insulators: a U favours moments, and an order of charges or orbitals that would open a gap can be missed."]}, "run_times": {"this_property": ["Our DFT code, r²SCAN+U single point with density of states (22 atoms, 280 k-points, 1,344-point k-mesh for the density of states, spin-polarised): 2.8 min on 16 vCPUs (AMD EPYC)."]}}